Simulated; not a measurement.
{"fragment": "SiHI2", "formula": "SiHI2", "face": "Mo₃Si(110)", "about": "Part of a network of reactions for the thermal atomic layer deposition of Mo3Si on itself. The slab was cut from the crystal at rev-vdW-DF2's lattice (a = 4.891 Å), and is 6.7 Å thick, with its lowest 44% of atoms held and Si outermost. In rev-vdW-DF2 it had the lowest surface energy of 15 endings of 5 low-index faces that aren't polar, each in its smallest cell, at chemical potentials midway between those of the film's equilibria with its two neighbouring solids. In rev-vdW-DF2's tests of this slab with Cl, CO and an adatom, a finer k-mesh than the energies' moved an energy of adsorption by up to 0.008 eV (0.5%), a wider cell (where the site was the same) by 0.005 eV (0.3%), and more held layers by 0.05 eV (3.1%), where the percentages are of those energies' mean size.", "method": "Plane-wave PAW DFT. rev-vdW-DF2 made the structures and vibrations, from starts that learned potentials proposed, and r²SCAN+rVV10, optB88-vdW and RPBE are single points on those structures. optB88-vdW is close kin to rev-vdW-DF2, so their agreement shows little, and RPBE has no dispersion, so it binds large fragments too weakly. A star marks what is adsorbed. Each fragment is alone in its cell on a clean face, where a film that grows is crowded and rough. Energies are electronic, with no zero-point energy unless they say so. The slab is Mo48Si24, with its lowest 32 atoms held, in a cell of 1.35 nm² by 22.5 Å, with a dipole correction. Its k-mesh is 2×2 shifted for structures and 3×3 shifted for energies, which are extrapolated from a Gaussian smearing of 0.2 eV. Each energy had a search for lower electronic states. rev-vdW-DF2's also tested for a magnet, and the other methods have spin only where it found one. Free molecules and solids were relaxed in rev-vdW-DF2 too, in cells and meshes of their own, and each method has one cutoff for them and the slab. Atoms count as bonded within 1.22 times the sum of their covalent radii plus 0.1 Å, and hollows of different stacking aren't told apart. Wavenumbers are with the slab held still, so by the reduced mass the stretch of a bond to one of its atoms is too low, by up to about half where that atom is much the lighter.", "search": "The learned potential PET-MAD relaxed 112 starts, which were made by docking it at random sites. It then tried 64 changes to the lowest. Another learned potential relaxed 144 more starts. DFT relaxed 5 of the proposed structures.", "known_errors": ["Against 9 binding energies of H, O and small molecules on Ru, Rh and Ir, derived from measurements, the mean absolute error was 0.33 eV (29% of the mean size) in rev-vdW-DF2, 0.49 (43%) in r²SCAN+rVV10, 0.33 (29%) in optB88-vdW and 0.29 (25%) in RPBE. In rev-vdW-DF2, all of them were too strong. RPBE's error is mostly that of NH₃ and two alkanes, which it binds too weakly or not at all. In rev-vdW-DF2, 7 differences between them of over 0.2 eV (0.61 on average) were 25% off, and 100% had the right sign. So rev-vdW-DF2 missed our pass mark (0.2 eV and 25%, with differences under 50% off and 85% right in sign). Trends between faces are barely tested. No measured case had a halogen, a precursor or a large ligand, or was on Mo or a compound.", "A random 75 early fragments were searched again, about three times as hard and from another seed. In rev-vdW-DF2 that found a state over 0.1 eV lower (3% of a mean formation energy) in 6 of them, by at most 0.8 eV. The larger ones among them had had about 50 to 65 starts on PET-MAD, where later ones have 112."], "first_starts_that_became_something_else_on_PET-MAD": {"SiHI* + I*": 14, "SiH* + 2 I*": 9, "SiI2* + H*": 1}, "formation_energy_eV": {"reaction": "2 HI(g) + SiH4(g) → SiHI2* + 2.5 H2(g)", "rev-vdW-DF2": -3.33, "r²SCAN+rVV10": -3.3, "optB88-vdW": -3.33, "RPBE": -2.11, "range": "1.22 eV, 40% of their mean size (0.03 eV without RPBE)", "signs": "agree"}, "in_rev-vdW-DF2": {"bonded": "I to 1 Mo (×2); Si to 1 Mo", "bonds_to_the_slab_Å": {"I1–Mo(s)": [2.98], "Si2–Mo(s)": [2.46], "I4–Mo(s)": [2.98]}, "own_bonds_Å": {"I1–Si2": 2.66, "Si2–H3": 1.51, "Si2–I4": 2.66}, "bader_charge_e": -0.29, "bader_charges_e": {"I1": -0.39, "Si2": 1.1, "H3": -0.62, "I4": -0.39}, "work_function_eV": {"clean": 4.7, "with_it": 4.67}, "d_band_centre_of_the_bonded_atoms_when_clean_eV": -0.28, "largest_move_of_a_slab_atom_Å": 0.13, "wavenumbers_cm-1": "38 45 52 70 84 94 215 221 283 614 620 2056", "poses_and_their_eV_above_it_on_the_structures_mesh": [["I to 1 Mo (×2); Si to 1 Mo", 0.0], ["Si to 1 Mo; I to 1 Mo", 0.23], ["I to 1 Mo; Si to 1 Mo", 0.23], ["Si to 2 Mo and 2 Si; H to 1 Mo", 0.26]], "structure_Å": "I1 0.00 0.00 2.48; Si2 2.60 0.09 1.94; H3 3.07 0.74 3.21; I4 3.39 -2.40 2.48; Mo(s) -0.26 0.26 -0.48; Mo(s) 2.89 0.49 -0.48; Mo(s) 3.72 -2.55 -0.48"}, "doubts": ["Some of these results are doubtful; see the notes after them."], "notes_on_the_results": {"doubts": ["In DFT 1 of its 5 starts didn't stay whole, and the lowest of those became SiI2* + H*, so this minimum may be a high and short-lived one, whose energy is no guide to how strongly the face binds it."]}, "run_times": ["a search for a fragment's poses with the learned potential PET-MAD (76 atoms): 358 s on 16 vCPUs (AMD EPYC).", "relaxations with a learned potential, and not DFT (76 atoms): 20 s on one shared H100.", "rev-vdW-DF2 relaxation of a slab, 6 runs (72 to 76 atoms): 31 to 130 s each on 16 vCPUs (AMD EPYC).", "rev-vdW-DF2 single point on a slab, with a search for lower electronic states, 3 runs (72 to 76 atoms): 19 to 395 s each on 16 vCPUs (AMD EPYC).", "r²SCAN+rVV10 single point on a slab, with a search for lower electronic states, 2 runs (72 to 76 atoms): 95 to 198 s each on 16 vCPUs (AMD EPYC).", "optB88-vdW single point on a slab, with a search for lower electronic states, 2 runs (72 to 76 atoms): 30 to 77 s each on 16 vCPUs (AMD EPYC).", "RPBE single point on a slab, with a search for lower electronic states, 2 runs (72 to 76 atoms): 39 to 66 s each on 16 vCPUs (AMD EPYC).", "rev-vdW-DF2 force constants of an adsorbate by finite differences in the DFT code (76 atoms): 394 s on 16 vCPUs (AMD EPYC)."]}